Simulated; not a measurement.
{"title": "A matched pair for the selective deposition of Ru: Ru(tmm)(CO)₃, with Si(nPr)(OMe)₃ as the inhibitor, on Ru(0001) and on Ta₂O₅", "precursor": "Ru(tmm)(CO)₃ [tricarbonyl(trimethylenemethane)ruthenium]", "inhibitor": "Si(nPr)(OMe)₃ [trimethoxy(propyl)silane]", "co-reactant": "H₂ [hydrogen]", "series": ["Selective deposition: Ru(tmm)(CO)₃ [tricarbonyl(trimethylenemethane)ruthenium], after each inhibitor, on two surfaces. The first is bare Ru(0001), and the second is amorphous Ta₂O₅ with 4.7 OH per nm²", "Selective deposition: Ru(tmm)(CO)₃ [tricarbonyl(trimethylenemethane)ruthenium], after Si(nPr)(OMe)₃ [trimethoxy(propyl)silane], on two surfaces. The first is bare Ru(0001), and the second is each member in turn"], "method": "Plane-wave PAW DFT, on periodic slabs. Learned potentials quenched any glass and proposed the poses and paths, and r²SCAN+rVV10 refined the lowest, so it gives the structures, bond lengths and charges. The other functionals' energies are single points on those structures, with hybrids only where the slab has a gap. A lower pose or path may exist, and only a few sorts of first reaction were searched. On a layer those were up to three sorts at what is left of the surface, and one attack on the inhibitor.", "known_errors": "Such calculations failed our test of whether they predict a measured selectivity. A kinetic rule, which we fixed beforehand, turned their energies into a call of growth on one surface, on the other, or with no selectivity. It was right for 22 of 50 published cases (44%), where always saying “no selectivity” is right for 25. Of the 25 selective cases it got 6 and had 3 backwards, and it called 9 of the other 25 selective. Where all the functionals agreed it was right for 19 of 38. On 24 further cases it got 11, as does that same guess. This tests the slabs, the energies and that rule together, and says nothing of any one energy's accuracy. The simpler comparisons of rates that are given here weren't tested themselves, and neither they nor the methods' agreement should be read as a forecast of whether or where a film grows. Each surface is one small, ideal patch, which is taken to stay as it is. A rate is that of the most reactive site that was found, however scarce, so a face with few such sites can seem as reactive as one with many. Steps, grain boundaries, dirt, later reactions, the precursor's decomposition in the gas and the growth of nuclei are left out, so a ratio of first steps' rates isn't a film's selectivity. This method's transition states missed our check against measurements: r²SCAN+rVV10 put 18 of 19, mostly of small molecules on silicon and metals, lower against the gas than experiments do, and was off by 0.38 eV on average (76% of their mean size, or 3.7 decades in a rate at 250 °C), and rev-vdW-DF2 by 0.30 eV (59%). A second check judged r²SCAN+rVV10's mean errors by pass marks that we fixed beforehand. Its measurements are mostly of small molecules, and its desorptions mostly of weakly bound ones, near 200 K. The 55 free-energy barriers to desorption from metals were 22% off, mostly too high, which passes, but is no better than guessing one value for all (rev-vdW-DF2 was 30% off, mostly too low, and misses). Without Au and Ag r²SCAN+rVV10's error is 32%, which would miss. The 31 on bare oxides and graphite were 18% off, which passes (rev-vdW-DF2 was 29% off, and misses). The 20 prefactors of desorption were 1.5 decades off, mostly too high, which only just passes, but is no better than guessing one value for all. The 16 free-energy barriers to a first reaction on metals were 26% off, mostly too low, which misses (rev-vdW-DF2 was 26% off, mostly too low, and misses). The 14 free-energy barriers to a layer's decomposition on metals were 51% off, mostly too high, which misses, and is no better than guessing one value for all (rev-vdW-DF2 was 50% off, and misses). The worst was four times too high, in a perfect layer that left its fragments no free site, and 3 more layers gave no value. The 10 chances that a precursor reacts at a collision were 4.2 decades off, too high in 8, which misses, and is no better than guessing one value for all (rev-vdW-DF2 was 4.0 decades off, too high in 8, and misses). About half of those references are our estimates from the dose that saturates a face, whereas the calculation is for its best site. The 12 chances that H₂ or CH₄ reacts at a collision with a metal were 1.6 decades off, too high in 12, which passes (rev-vdW-DF2 was 1.0 decades off, too high in 10, and passes). The 43 full layers' densities were 27% off, which misses. On metals the outcome was right for 42 of 43 molecules that react on heating, and 18 of 27 that leave whole, which misses. Another 5 of its slowest cases hadn't ended. No rate was checked for a precursor of Mo, Ru or Hf, on a native oxide, or for any precursor on a layer. The Ta₂O₅ slab isn't in its lowest form. The values here count from the slab as it was prepared, unless they say otherwise.", "definitions": "Energies are electronic ones, in eV, with no zero-point term. A binding energy, a top and a reaction energy count from the surface and the molecule apart, and are negative where they lie lower. A reaction's top is its highest saddle, or what stands in for one, and its products may lie higher still. Its barrier is that top above the whole molecule's bound state, as it's given. No barrier was searched between that state and the gas or a path's start, so the desorption barrier is taken as the binding's size. A reaction's values are those of the site where its path was followed, and its product may lie lower at another. A table of the fastest reaction's rates takes each method's own fastest at each temperature. But on a layer each reaction's way in from the gas was followed too, and gives the top where it's the harder step. A layer's loss counts from the intact layer, with any co-reactant apart. It's that of one of the better-held molecules, so a weaker one may go sooner, and the last ones later. A method that has no value for it is given r²SCAN+rVV10's in the fates. Those and the uptakes are a freshly dosed layer's, before any co-reactant. A star marks what is bound to the surface, and ·H a molecule or ligand that has taken up a hydrogen.", "rates": {"about": "Rates are by transition-state theory, from each named method's energies on r²SCAN+rVV10's structures, with a value for each temperature. The spread is the range of the methods' logarithms. rev-vdW-DF2 and optB88-vdW are close kin, so their agreement shows little. Gases are ideal, with their translation, rigid rotation, symmetry number and spin. Calculated vibrations are r²SCAN+rVV10's harmonic ones, of the whole molecule and of the surface's light atoms that it engages. A small imaginary one counts as real, and any under 50 cm⁻¹ is raised to that. Estimated vibrations come from a rule of ours, which turns a gas's rigid motions into soft vibrations and is fitted to calculated ones, so their prefactors are only typical ones. On 919 calculated states, most of them outside that fit, it misses the free energy's thermal part by 12% on average (about 13-fold in a rate at 280 °C), and by far more with bulky ligands, so it's shifted to match a like calculated state where there is one. For a bulky precursor that is bonded or reacting on an insulator's layer, that shift instead comes from fits of ours to how tightly its structure is held, made on about 4,000 calculated states. With each face left out in turn, they miss those states' thermal part by 5% on average (about threefold in a rate at 250 °C). They're less sure in the most crowded states, and at a top that is no saddle. On a conductor's layer the same fits are used, and are less sure, since they were made on insulators. They're corrected there by half of their mean miss on the clean face, for that precursor or else for others. Every site is taken to cover 0.2 nm², to match the calculated one, to ignore its neighbours and to trap each molecule that strikes it while it's empty. Desorption follows from that by detailed balance. “At once” marks a constant over kT/h, about 10¹³ s⁻¹, where this theory fails and no spread is given. A reaction's rate is how fast an unreacted site is converted for good, if that were its only reaction. A product can fall back until its by-product leaves, or until a further step uses it up, which is assumed to take a second. Only the time that a site spends unreacted is counted, so a rate can exceed that step's. A reaction with no barrier, whose product lies below the bound molecule, is taken straight from the gas, with no wait as that molecule, so its rate is an upper limit. A layer's group that leaves as a molecule counts as lost only once it's in the gas. An H atom that splits off an arriving molecule on a metal is assumed not to return. The rate includes the wait for a molecule, so it can't exceed the collisions, and methods that all reach that limit may still differ on the barrier. Tunnelling, other conformers and a weakly bound molecule's free gliding are left out, so the spread isn't the whole error. These are single steps on an ideal face, and not rates of growth.", "celsius": [150, 250, 350], "pressures_Pa": {"precursor": 10, "inhibitor": 100, "co-reactant": 100}}, "surfaces": {"Ru(0001)": {"is": "bare Ru(0001)", "work_function_eV": {"r²SCAN+rVV10": 5.15}}, "Ta₂O₅": {"is": "amorphous Ta₂O₅ with 4.7 OH per nm²", "note": "This is one patch of 1.3 nm² of one glass, whose sites differ from each other and from other patches'.", "slab's_band_edges_from_the_vacuum_eV": {"r²SCAN+rVV10": {"highest_filled": -6.63, "lowest_empty": -2.87}, "HSE06-D3(BJ)": {"highest_filled": -7.41, "lowest_empty": -2.54}}}}, "precursor_on_the_clean_surfaces": {"Ru(0001)": {"doubts": ["Some of these results are doubtful; see the notes after them."], "whole_molecule": {"held_by": "10 bonds between its C and the face's Ru, 3 bonds between its Ru and the face's Ru and 1 bond between its O and the face's Ru", "shortest_distances_Å": {"its C to the face's Ru": 2.0, "its Ru to the face's Ru": 2.66, "its O to the face's Ru": 2.19}, "its_most_stretched_bond": "Ru–C, by 61%", "bader_charge_of_the_bound_molecule_e": -1.39, "binding_energy_eV": {"r²SCAN+rVV10": -4.17, "rev-vdW-DF2": -3.54, "optB88-vdW": -3.2, "spread": "0.97 eV (23%)"}, "vibrations": "calculated", "desorption": {"log10_prefactor_per_second_at_250_C": 18.9, "log10_rate_constant_per_second": {"r²SCAN+rVV10": [-32.3, -22.5, -15.8], "rev-vdW-DF2": [-24.7, -16.3, -10.7], "optB88-vdW": [-20.7, -13.1, -8.0], "spread": [11.6, 9.4, 7.8]}}}, "fastest_reaction_by_r²SCAN+rVV10_at_250_C": {"equation": "Ru(tmm)(CO)₃ → C₇H₅O₃Ru* + H*, by C–H scission", "doubts": ["Its top is the highest structure on the lowest way through all that DFT's search calculated, and may be no true saddle.", "Some of these results are doubtful; see the notes after them."], "sort": "scission of one of its C–H bonds", "lengths_at_its_top_Å": {"C–H, parting": 1.57}, "bader_charge_of_the_gas's_atoms_at_its_end_e": -1.74, "barrier_eV": {"r²SCAN+rVV10": 0.26, "rev-vdW-DF2": 0.26, "optB88-vdW": 0.31, "spread": "0.05 eV (19%)"}, "top_eV": {"r²SCAN+rVV10": -3.91, "rev-vdW-DF2": -3.27, "optB88-vdW": -2.89, "spread": "1.02 eV (26%)"}, "reaction_energy_eV": {"r²SCAN+rVV10": -4.55, "rev-vdW-DF2": -3.88, "optB88-vdW": -3.49, "spread": "1.06 eV (23%)"}, "vibrations": "calculated", "log10_prefactor_per_second_at_250_C": 13.1, "notes_on_the_results": {"doubts": ["An approximate top stands in for its transition state, so its rate is rough."]}}, "log10_rate_of_the_fastest_reaction_per_site_per_second": {"r²SCAN+rVV10": [4.2, 4.2, 4.1], "rev-vdW-DF2": [4.2, 4.2, 4.1], "optB88-vdW": [4.2, 4.2, 4.1], "spread": [0.0, 0.0, 0.0]}, "other_reactions": [{"equation": "Ru(tmm)(CO)₃ → Ru(tmm)(CO)₂* + CO*", "doubts": ["Some of these results are doubtful; see the notes after them."], "r²SCAN+rVV10": {"reaction_energy_eV": -4.26}, "notes_on_the_results": {"doubts": ["At 250 °C its product mostly falls back.", "Its top has no imaginary vibration among the atoms that were moved, so it's very flat, or needs more of the face to move.", "Its reaction energy is that of a lower form of the product, to which no way was calculated."]}}], "notes_on_the_results": {"doubts": ["The bound molecule has a bond far longer than in the gas (Ru–C, by 61%), so it's only loosely called whole. Its binding, and the barriers that count from it, are those of a molecule that has already opened or partly come apart."]}}, "Ta₂O₅": {"cell": "1.27 nm², 102 atoms before the gas, 1×1 k-points and 540 eV", "whole_molecule": {"held_by": "1 hydrogen bond between its O and the face's H", "shortest_distances_Å": {"its O to the face's H": 2.14}, "bader_charge_of_the_bound_molecule_e": 0.0, "binding_energy_eV": {"r²SCAN+rVV10": -0.96, "rev-vdW-DF2": -0.75, "optB88-vdW": -1.06, "HSE06-D3(BJ)": -1.12, "ωB97M-V": -1.04, "spread": "0.37 eV (39%)"}, "vibrations": "calculated", "desorption": {"log10_prefactor_per_second_at_250_C": 17.5, "log10_rate_constant_per_second": {"r²SCAN+rVV10": [7.3, 9.3, 10.6], "rev-vdW-DF2": [9.9, 11.4, 12.4], "optB88-vdW": [6.1, 8.3, 9.8], "HSE06-D3(BJ)": [5.5, 7.8, 9.3], "ωB97M-V": [6.4, 8.5, 10.0], "spread": [4.4, 3.6, 3.1]}}}, "fastest_reaction_by_r²SCAN+rVV10_at_250_C": {"equation": "O–H* + Ru(tmm)(CO)₃ → O–Ru(CO)₃(tmm·H)*", "doubts": ["Some of these results are doubtful; see the notes after them."], "sort": "addition of the face's O–H to its tmm ligand and its Ru", "lengths_at_its_top_Å": {"O–H, parting": 1.45, "H–C, forming": 1.35, "Ru–O, forming": 3.2}, "bader_charge_of_the_gas's_atoms_at_its_end_e": 0.71, "barrier_eV": {"r²SCAN+rVV10": 1.22, "rev-vdW-DF2": 1.08, "optB88-vdW": 1.13, "HSE06-D3(BJ)": 1.25, "ωB97M-V": 1.28, "spread": "0.20 eV (16%)"}, "top_eV": {"r²SCAN+rVV10": 0.26, "rev-vdW-DF2": 0.33, "optB88-vdW": 0.06, "HSE06-D3(BJ)": 0.14, "ωB97M-V": 0.24, "spread": "0.27 eV (104%)"}, "reaction_energy_eV": {"r²SCAN+rVV10": -1.41, "rev-vdW-DF2": -1.19, "optB88-vdW": -1.57, "HSE06-D3(BJ)": -1.49, "ωB97M-V": -1.54, "spread": "0.38 eV (27%)"}, "vibrations": "calculated", "log10_prefactor_per_second_at_250_C": 12.9, "notes_on_the_results": {"doubts": ["A path with a saddle 0.24 eV lower was passed over, for its poorer product or its other stages.", "Its reaction energy is that of a lower form of the product, to which no way was calculated."]}}, "log10_rate_of_the_fastest_reaction_per_site_per_second": {"r²SCAN+rVV10": [-3.3, -2.8, -3.4], "rev-vdW-DF2": [-4.2, -3.8, -5.1], "optB88-vdW": [-1.0, -1.0, -2.0], "HSE06-D3(BJ)": [-1.9, -1.7, -2.7], "ωB97M-V": [-3.1, -2.6, -2.6], "spread": [3.2, 2.8, 3.1]}, "other_reactions": [{"equation": "Ru(tmm)(CO)₃ → Ru(tmm)(CO)₂* + CO"}]}}, "inhibitor_on_the_clean_surfaces": {"Ru(0001)": {"whole_molecule": {"held_by": "2 bonds between its O and the face's Ru", "shortest_distances_Å": {"its O to the face's Ru": 2.26}, "bader_charge_of_the_bound_molecule_e": -0.05, "binding_energy_eV": {"r²SCAN+rVV10": -1.86, "rev-vdW-DF2": -1.43, "optB88-vdW": -1.58, "spread": "0.43 eV (23%)"}, "vibrations": "calculated", "desorption": {"log10_prefactor_per_second_at_250_C": 20.2, "log10_rate_constant_per_second": {"r²SCAN+rVV10": [-1.2, 2.9, 5.6], "rev-vdW-DF2": [3.9, 7.0, 9.1], "optB88-vdW": [2.1, 5.6, 7.9], "spread": [5.1, 4.1, 3.5]}}}, "fastest_reaction_by_r²SCAN+rVV10_at_250_C": {"equation": "Si(nPr)(OMe)₃ → C₆H₁₅O₃Si* + H*, by C–H scission", "doubts": ["Some of these results are doubtful; see the notes after them."], "sort": "scission of one of its C–H bonds", "lengths_at_its_top_Å": {"C–H, parting": 1.5}, "bader_charge_of_the_gas's_atoms_at_its_end_e": -0.64, "barrier_eV": {"r²SCAN+rVV10": 0.45, "rev-vdW-DF2": 0.5, "optB88-vdW": 0.65, "spread": "0.20 eV (44%)"}, "top_eV": {"r²SCAN+rVV10": -1.41, "rev-vdW-DF2": -0.93, "optB88-vdW": -0.93, "spread": "0.48 eV (34%)"}, "reaction_energy_eV": {"r²SCAN+rVV10": -2.33, "rev-vdW-DF2": -1.81, "optB88-vdW": -1.79, "spread": "0.54 eV (23%)"}, "vibrations": "calculated and estimated", "log10_prefactor_per_second_at_250_C": 11.0, "notes_on_the_results": {"doubts": ["By r²SCAN+rVV10 at 250 °C its H could return within a second, so its rate holds only if that H is carried off.", "Its reaction energy is that of a lower form of the product, to which no way was calculated."]}}, "log10_rate_of_the_fastest_reaction_per_site_per_second": {"r²SCAN+rVV10": [5.3, 5.3, 5.2], "rev-vdW-DF2": [5.3, 5.1, 4.0], "optB88-vdW": [4.6, 5.0, 4.0], "spread": [0.7, 0.3, 1.2]}, "other_reactions": [{"equation": "Si(nPr)(OMe)₃ → Si(nPr)(OMe)₂* + OMe*", "doubts": ["Some of these results are doubtful; see the notes after them."], "r²SCAN+rVV10": {"reaction_energy_eV": -2.34}, "notes_on_the_results": {"doubts": ["At 250 °C its product mostly falls back.", "Its reaction energy is that of a lower form of the product, to which no way was calculated."]}}]}}, "inhibitor_layers": {"Ru(0001)": {"form": "a layer of SiC₆H₁₅O₃ from Si(nPr)(OMe)₃, held by C–Ru and O–Ru bonds (Si(nPr)(OMe)₃ → SiC₆H₁₅O₃* + ½ H₂)", "molecules_in_the_cell": 3, "molecules_per_nm2": 1.9, "height_Å": 6.3, "bonds_to_the_face": {"C–Ru": {"for_each_molecule": 1.0, "mean_Å": 2.18}, "O–Ru": {"for_each_molecule": 2.0, "mean_Å": 2.29}}, "share_of_the_face_hidden_from_above": 0.91, "widest_opening_from_above_Å": 1.5, "widest_opening_with_one_missing_Å": 5.5, "energy_of_adding_the_first_eV": {"r²SCAN+rVV10": -1.76, "rev-vdW-DF2": -1.34, "optB88-vdW": -1.39, "spread": "0.42 eV (24%)"}, "loss_by_heat": {"equation": "C₆H₁₅O₃Si* → C₆H₁₄O₃Si + H*", "doubts": ["Some of these results are doubtful; see the notes after them."], "top_eV": {"r²SCAN+rVV10": 0.68, "rev-vdW-DF2": 0.66, "optB88-vdW": 0.75, "spread": "0.09 eV (13%)"}, "note": "In r²SCAN+rVV10 its top is crossed far faster than this, and the rate is set by the escape of what leaves.", "reaction_energy_with_the_by_product_adsorbed_eV": {"r²SCAN+rVV10": -0.1, "rev-vdW-DF2": -0.06, "optB88-vdW": 0.03, "spread": "0.13 eV (130%)"}, "reaction_energy_with_the_by_product_in_the_gas_eV": {"r²SCAN+rVV10": 2.07, "rev-vdW-DF2": 1.68, "optB88-vdW": 1.92, "spread": "0.39 eV (19%)"}, "vibrations": "calculated", "log10_rate_per_molecule_per_second": {"r²SCAN+rVV10": [-3.8, 1.1, 4.4], "rev-vdW-DF2": [1.3, 5.2, 7.8], "optB88-vdW": [-0.5, 3.7, 6.5], "spread": [5.1, 4.1, 3.4]}, "notes_on_the_results": {"doubts": ["The layer is crowded, in that its weakest molecule gains 0.7 eV less than a lone one in r²SCAN+rVV10. Any one molecule's loss can relieve that, so a fast loss may only thin the layer.", "Its molecules also rest on the face by a fully bonded N, O or S. Scissions at that atom weren't searched, so the layer may go far sooner than this."]}}}, "Ta₂O₅": {"form": "a layer of SiC₅H₁₃O₂ from Si(nPr)(OMe)₃, held by Si–O bonds, in place of some of the face's H (Si(nPr)(OMe)₃ + H* → SiC₅H₁₃O₂* + CH₄O)", "molecules_in_the_cell": 2, "molecules_per_nm2": 1.6, "height_Å": 3.6, "bonds_to_the_face": {"Si–O": {"for_each_molecule": 1.0, "mean_Å": 1.62}}, "hydrogen_bonds": {"the face's O–H to its O": {"for_each_molecule": 1.5, "mean_Å": 1.76}}, "share_of_the_face_hidden_from_above": 0.65, "widest_opening_from_above_Å": 4.7, "widest_opening_with_one_missing_Å": 7.3, "face's_protons_left_in_the_cell": {"O–H": 4}, "energy_of_adding_the_first_eV": {"r²SCAN+rVV10": -1.3, "rev-vdW-DF2": -1.21, "optB88-vdW": -1.46, "HSE06-D3(BJ)": -1.56, "ωB97M-V": -1.37, "spread": "0.35 eV (27%)"}, "loss_by_heat": {"equation": "C₅H₁₃O₃Si* + H* → C₅H₁₄O₃Si", "doubts": ["Some of these results are doubtful; see the notes after them."], "top_eV": {"r²SCAN+rVV10": 1.41, "rev-vdW-DF2": 1.4, "optB88-vdW": 1.41, "HSE06-D3(BJ)": 1.58, "ωB97M-V": 1.44, "spread": "0.18 eV (13%)"}, "vibrations": "calculated", "log10_rate_per_molecule_per_second": {"r²SCAN+rVV10": [-6.1, -1.2, 1.2], "rev-vdW-DF2": [-3.9, -0.8, 1.3], "optB88-vdW": [-8.3, -2.7, 0.9], "HSE06-D3(BJ)": [-8.2, -2.8, -0.2], "ωB97M-V": [-7.8, -2.3, 0.9], "spread": [4.4, 2.0, 1.5]}, "notes_on_the_results": {"doubts": ["A stretch of its way has no located saddle, and a higher one may lie there.", "The layer is crowded, in that its weakest molecule gains 0.3 eV less than a lone one in r²SCAN+rVV10. Any one molecule's loss can relieve that, so a fast loss may only thin the layer."]}}, "loss_by_H₂": {"equation": "C₅H₁₃O₃Si* + H₂ → C₅H₁₄O₃Si + H*", "doubts": ["Some of these results are doubtful; see the notes after them."], "top_eV": {"r²SCAN+rVV10": 1.8, "rev-vdW-DF2": 1.77, "optB88-vdW": 1.86, "HSE06-D3(BJ)": 1.77, "ωB97M-V": 1.94, "spread": "0.17 eV (9%)"}, "note": "In r²SCAN+rVV10 its top is crossed far faster than this, and the rate is set by the escape of what leaves.", "reaction_energy_with_the_by_product_adsorbed_eV": {"r²SCAN+rVV10": 1.71, "rev-vdW-DF2": 1.7, "optB88-vdW": 1.76, "HSE06-D3(BJ)": 1.63, "ωB97M-V": 1.68, "spread": "0.13 eV (8%)"}, "vibrations": "calculated and estimated", "log10_rate_per_molecule_per_second": {"r²SCAN+rVV10": [-24.3, -17.6, -13.1], "rev-vdW-DF2": [-22.3, -16.0, -11.8], "optB88-vdW": [-27.5, -20.2, -15.2], "HSE06-D3(BJ)": [-25.5, -18.6, -13.9], "ωB97M-V": [-24.3, -17.6, -13.1], "spread": [5.2, 4.2, 3.4]}, "notes_on_the_results": {"doubts": ["The layer is crowded, in that its weakest molecule gains 0.3 eV less than a lone one in r²SCAN+rVV10. Any one molecule's loss can relieve that, so a fast loss may only thin the layer."]}}}}, "precursor_on_a_full_layer": {"Ru(0001)": {"note": "These take the layer as given, though r²SCAN+rVV10 doesn't show it to stay at 250 or 350 °C.", "cell": "1.57 nm², with 175 atoms in the slab and its layer, 2×2 k-points and a cutoff of 540 eV", "whole_molecule": {"held_by": "no bond or hydrogen bond, going by distances", "shortest_distances_Å": {"its O to an inhibitor's H": 2.47}, "height_of_its_Ru_above_the_undisturbed_layer's_highest_heavy_atom_Å": 1.6, "bader_charge_of_the_bound_molecule_e": -0.02, "binding_energy_eV": {"r²SCAN+rVV10": -0.55, "rev-vdW-DF2": -0.41, "optB88-vdW": -0.65, "spread": "0.24 eV (44%)"}, "vibrations": "estimated", "desorption": {"log10_rate_constant_per_second": {"r²SCAN+rVV10": [12.3, "at once", "at once"], "rev-vdW-DF2": ["at once", "at once", "at once"], "optB88-vdW": [11.1, 12.4, "at once"]}}}, "fastest_reaction_by_r²SCAN+rVV10_at_250_C": {"equation": "Ru(tmm)(CO)₃ → C₇H₅O₃Ru* + H*, by C–H scission", "doubts": ["Some of these results are doubtful; see the notes after them."], "sort": "scission of one of its C–H bonds", "lengths_at_its_top_Å": {"C–H, parting": 1.68}, "barrier_eV": {"r²SCAN+rVV10": 0.69, "rev-vdW-DF2": 0.84, "optB88-vdW": 0.92, "spread": "0.23 eV (33%)"}, "top_eV": {"r²SCAN+rVV10": 0.14, "rev-vdW-DF2": 0.43, "optB88-vdW": 0.27, "spread": "0.29 eV (207%)"}, "vibrations": "estimated", "log10_prefactor_per_second_at_250_C": 11.7, "notes_on_the_results": {"doubts": ["By r²SCAN+rVV10 at 250 °C its H could return within a second, so its rate holds only if that H is carried off.", "Its saddle wasn't followed down to the reactants and the products.", "The search moved inhibitors by up to 2.9 Å across the face, and the energies include that. No barrier to those moves was calculated, so the layer may block more than this shows."]}}, "log10_rate_of_the_fastest_reaction_per_site_per_second": {"r²SCAN+rVV10": [-2.0, -2.0, -2.0], "rev-vdW-DF2": [-5.4, -4.8, -4.3], "optB88-vdW": [-3.6, -3.3, -3.0], "spread": [3.4, 2.8, 2.3]}, "other_reactions": [{"equation": "[C₆H₁₅O₃Si]* + Ru(tmm)(CO)₃ → [C₆H₁₅O₃Si]Ru(tmm)(CO)₂* + CO, where the inhibitor's group is in square brackets", "doubts": ["Some of these results are doubtful; see the notes after them."], "r²SCAN+rVV10": {"top_eV": 1.41, "reaction_energy_with_the_by_product_in_the_gas_eV": 1.16}, "notes_on_the_results": {"doubts": ["Its saddle wasn't followed down to the reactants and the products."]}}]}, "Ta₂O₅": {"note": "These take the layer as given, though r²SCAN+rVV10 doesn't show it to stay at 350 °C.", "cell": "1.27 nm², with 142 atoms in the slab and its layer, 1×1 k-points and a cutoff of 540 eV", "whole_molecule": {"held_by": "hydrogen bonding of its O to the face's H", "shortest_distances_Å": {"its O to the face's H": 2.14}, "height_of_its_Ru_above_the_undisturbed_layer's_highest_heavy_atom_Å": -0.7, "bader_charge_of_the_bound_molecule_e": -0.01, "binding_energy_eV": {"r²SCAN+rVV10": -0.7, "rev-vdW-DF2": -0.62, "optB88-vdW": -0.89, "HSE06-D3(BJ)": -0.74, "ωB97M-V": -0.72, "spread": "0.27 eV (39%)"}, "vibrations": "estimated", "desorption": {"log10_prefactor_per_second_at_250_C": 17.6, "log10_rate_constant_per_second": {"r²SCAN+rVV10": [10.6, 11.9, 12.8], "rev-vdW-DF2": [11.6, 12.7, "at once"], "optB88-vdW": [8.3, 10.1, 11.3], "HSE06-D3(BJ)": [10.0, 11.5, 12.4], "ωB97M-V": [10.3, 11.7, 12.6], "spread": [3.3, 2.6, null]}}}, "fastest_reaction_by_r²SCAN+rVV10_at_250_C": {"equation": "O–H* + Ru(tmm)(CO)₃ → O–Ru(CO)₃(tmm·H)*", "doubts": ["Some of these results are doubtful; see the notes after them."], "sort": "addition of the face's O–H to its tmm ligand and its Ru", "lengths_at_its_top_Å": {"O–H, parting": 0.98, "H–C, forming": 2.35, "Ru–O, forming": 2.27}, "barrier_eV": {"r²SCAN+rVV10": 1.44, "rev-vdW-DF2": 1.53, "optB88-vdW": 1.44, "HSE06-D3(BJ)": 1.53, "ωB97M-V": 1.45, "spread": "0.09 eV (6%)"}, "top_eV": {"r²SCAN+rVV10": 0.74, "rev-vdW-DF2": 0.92, "optB88-vdW": 0.55, "HSE06-D3(BJ)": 0.79, "ωB97M-V": 0.73, "spread": "0.37 eV (50%)"}, "vibrations": "calculated and estimated", "log10_prefactor_per_second_at_250_C": 13.3, "notes_on_the_results": {"doubts": ["By r²SCAN+rVV10 at 250 °C its product mostly falls back, so its rate rests on the assumed further step, and would be higher if that is quicker.", "Its saddle wasn't followed down to the reactants and the products."]}}, "log10_rate_of_the_fastest_reaction_per_site_per_second": {"r²SCAN+rVV10": [-9.9, -8.7, -9.2], "rev-vdW-DF2": [-12.1, -11.2, -9.9], "optB88-vdW": [-7.7, -7.5, -6.9], "HSE06-D3(BJ)": [-10.5, -9.1, -9.4], "ωB97M-V": [-9.8, -8.1, -8.1], "spread": [4.4, 3.7, 3.0]}, "other_reactions": [{"equation": "Ru(tmm)(CO)₃ → Ru(tmm)(CO)₂* + CO", "doubts": ["Some of these results are doubtful; see the notes after them."], "notes_on_the_results": {"doubts": ["Its saddle wasn't followed down to the reactants and the products."]}}, {"equation": "[C₅H₁₃O₂Si]* + Ru(tmm)(CO)₃ → [C₅H₁₃O₂Si]Ru(tmm)(CO)₂* + CO, where the inhibitor's group is in square brackets", "doubts": ["Some of these results are doubtful; see the notes after them."], "r²SCAN+rVV10": {"top_eV": 1.21}, "notes_on_the_results": {"doubts": ["Its saddle wasn't followed down to the reactants and the products."]}}]}}, "precursor_on_a_layer_with_one_molecule_missing": {"Ru(0001)": {"note": "These take the layer as given, though r²SCAN+rVV10 doesn't show it to stay at 250 or 350 °C.", "cell": "1.57 nm², with 150 atoms in the slab and its layer, 2×2 k-points and a cutoff of 540 eV", "not_searched": ["No further reaction was searched, since in the learned potential the precursor reacts freely with the face itself."], "whole_molecule": {"held_by": "bonding of its C to the face's Ru", "shortest_distances_Å": {"its C to the face's Ru": 2.32}, "height_of_its_Ru_above_the_undisturbed_layer's_highest_heavy_atom_Å": -1.1, "bader_charge_of_the_bound_molecule_e": -0.32, "binding_energy_eV": {"r²SCAN+rVV10": -1.09, "rev-vdW-DF2": -0.81, "optB88-vdW": -0.91, "spread": "0.28 eV (26%)"}, "vibrations": "estimated", "desorption": {"log10_prefactor_per_second_at_250_C": 17.6, "log10_rate_constant_per_second": {"r²SCAN+rVV10": [4.9, 7.3, 9.0], "rev-vdW-DF2": [8.1, 10.0, 11.2], "optB88-vdW": [6.9, 9.0, 10.4], "spread": [3.2, 2.7, 2.2]}}}, "fastest_reaction_by_r²SCAN+rVV10_at_250_C": {"equation": "Ru(tmm)(CO)₃ → Ru(tmm)(CO)₂* + CO*", "doubts": ["Some of these results are doubtful; see the notes after them."], "sort": "scission of its Ru–CO bond", "lengths_at_its_top_Å": {"Ru–C, parting": 2.12}, "barrier_eV": "Its top lies below the bound state that is given.", "top_eV": {"r²SCAN+rVV10": -4.03, "rev-vdW-DF2": -3.37, "optB88-vdW": -3.31, "spread": "0.72 eV (18%)"}, "vibrations": "estimated", "notes_on_the_results": {"doubts": ["Other bonds changed too, or an inhibitor was pushed up, and the energies include that."]}}, "log10_rate_of_the_fastest_reaction_per_site_per_second": {"r²SCAN+rVV10": [4.2, 4.2, 4.1], "rev-vdW-DF2": [4.2, 4.2, 4.1], "optB88-vdW": [4.2, 4.2, 4.1], "spread": [0.0, 0.0, 0.0]}, "other_reactions": [{"equation": "Ru(tmm)(CO)₃ → its products* (Ru–C parted)", "doubts": ["Some of these results are doubtful; see the notes after them."], "notes_on_the_results": {"doubts": ["No barrier was found.", "That nothing hinders its way from the gas is the learned potential's finding alone."]}}]}, "Ta₂O₅": {"note": "These take the layer as given, though r²SCAN+rVV10 doesn't show it to stay at 350 °C.", "cell": "1.27 nm², with 122 atoms in the slab and its layer, 1×1 k-points and a cutoff of 540 eV", "whole_molecule": {"held_by": "no bond or hydrogen bond, going by distances", "shortest_distances_Å": {"its C to the face's H": 2.29}, "height_of_its_Ru_above_the_undisturbed_layer's_highest_heavy_atom_Å": 2.0, "bader_charge_of_the_bound_molecule_e": 0.03, "binding_energy_eV": {"r²SCAN+rVV10": -0.71, "rev-vdW-DF2": -0.58, "optB88-vdW": -0.82, "HSE06-D3(BJ)": -0.79, "ωB97M-V": -0.76, "spread": "0.24 eV (34%)"}, "vibrations": "estimated", "desorption": {"log10_prefactor_per_second_at_250_C": 17.6, "log10_rate_constant_per_second": {"r²SCAN+rVV10": [10.4, 11.8, 12.7], "rev-vdW-DF2": [12.0, "at once", "at once"], "optB88-vdW": [9.2, 10.8, 11.9], "HSE06-D3(BJ)": [9.5, 11.0, 12.1], "ωB97M-V": [9.8, 11.3, 12.3], "spread": [2.8, null, null]}}}, "fastest_reaction_by_r²SCAN+rVV10_at_250_C": {"equation": "O–H* + Ru(tmm)(CO)₃ → O–Ru(CO)₃(tmm·H)*", "sort": "addition of the face's O–H to its tmm ligand and its Ru", "lengths_at_its_top_Å": {"O–H, parting": 0.99, "H–C, forming": 1.88, "Ru–O, forming": 2.73}, "barrier_eV": {"r²SCAN+rVV10": 1.13, "rev-vdW-DF2": 1.08, "optB88-vdW": 1.04, "HSE06-D3(BJ)": 1.22, "ωB97M-V": 1.42, "spread": "0.38 eV (34%)"}, "top_eV": {"r²SCAN+rVV10": 0.42, "rev-vdW-DF2": 0.5, "optB88-vdW": 0.22, "HSE06-D3(BJ)": 0.44, "ωB97M-V": 0.65, "spread": "0.43 eV (102%)"}, "vibrations": "calculated and estimated", "log10_prefactor_per_second_at_250_C": 12.8}, "log10_rate_of_the_fastest_reaction_per_site_per_second": {"r²SCAN+rVV10": [-6.2, -5.4, -6.3], "rev-vdW-DF2": [-7.2, -6.7, -7.7], "optB88-vdW": [-3.8, -3.7, -5.1], "HSE06-D3(BJ)": [-6.4, -5.6, -6.5], "ωB97M-V": [-9.0, -7.4, -6.5], "spread": [5.2, 3.7, 2.6]}, "other_reactions": [{"equation": "Ru(tmm)(CO)₃ → Ru(tmm)(CO)₂* + CO", "doubts": ["Some of these results are doubtful; see the notes after them."], "notes_on_the_results": {"doubts": ["Its saddle wasn't followed down to the reactants and the products."]}}, {"equation": "[C₅H₁₃O₂Si]* + Ru(tmm)(CO)₃ → [C₅H₁₃O₂Si]Ru(tmm)(CO)₂* + CO, where the inhibitor's group is in square brackets", "doubts": ["Some of these results are doubtful; see the notes after them."], "r²SCAN+rVV10": {"top_eV": 1.33}, "notes_on_the_results": {"doubts": ["Its saddle wasn't followed down to the reactants and the products."]}}]}}, "run_times": {"about": "Measured hours of all the calculations that this pair draws on, most of which other records share. A card is a GPU.", "programs": ["dft", "dft", "PET-MAD-S 1.6.0", "simple-dftd3 1.7"], "r²SCAN+rVV10": {"core_hours": 2482.41, "card_hours": 1.62}, "rev-vdW-DF2": {"core_hours": 271.85}, "optB88-vdW": {"core_hours": 319.58}, "HSE06-D3(BJ)": {"core_hours": 146.73, "card_hours": 0.18}, "ωB97M-V": {"core_hours": 355.2, "card_hours": 0.48}, "searches, and other runs": {"core_hours": 728.47, "card_hours": 0.4}}}